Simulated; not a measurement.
{"film": "amorphous In–Ga–Zn oxide (In:Ga:Zn = 1:4:1)", "defect": "an oxygen vacancy", "method": "Plane-wave PAW DFT in VASP 6.6.1, with the potentials In_d, Ga_d_GW, Zn, O and H, at 450 eV, in a periodic amorphous cell of about 72 metal atoms, made self-consistent at the one k-point (¼, ¼, ¼). Each run begins with a rough one in PBEsol, which in a charged cell gives a BRMIX warning, as it starts from neutral atoms. Every run is a single point at a structure that r²SCAN relaxed in our DFT code, in a cell that a learned potential had quenched. A defect's structure is a minimum from a search about one site. It needn't be the lowest there, nor its charge the stable one. The cell has one defect for about 100 O, and a uniform background cancels any charge. Its O are matched to the perfect film's by the least movement, which also names any vacant site, and a distance from the defect is from the nearest of that site and its H. The O K edge is the absorption of X-rays by one O's 1s electron, in the dipole approximation, as the mean of three polarisations. The cell is made self-consistent, without spin, with a whole 1s electron or half of one taken from that O and from the cell, in the meta-GGA r²SCAN or LAK. With that density held, the empty levels are found at four special k-points. A line's energy is its level, plus the cost in total energy of the whole hole in the same functional, plus one constant for each method, which puts crystalline ZnO's highest peak at 537.6 eV, the median of seven published spectra, which span 1.1 eV. Lines are Gaussians, 1 eV wide at half height, and there are no vibrations or excitations of a second electron. Everything is for 528 to 548 eV. The edge is where the cross-section first reaches 0.25 Mb, the mean energy is weighted by it, and a peak is a maximum that stands out by 3% of the highest. An initial-state shift is the depth of r²SCAN's 1s level with no hole, less the mean in the perfect cell. For that, the levels of the half of the atoms that lie furthest from the defect are aligned with the perfect cell's. The O is the hydroxyl's, or at a vacancy the one within 4 Å whose level the vacancy changes most, up or down. It's compared with the O at the same site of the perfect film. A film's spectrum would be the mean over all its O. The initial-state shifts aren't corrected for the charged defect's periodic images or background. In, Ga and Zn count as bonded to O within 2.65, 2.35 and 2.5 Å, and to H within 2.45, 2.2 and 2.25, and H to O within 1.3.", "film's_making": "The film is modelled by 8 cubic, periodic and stoichiometric cells of 174 atoms, with no surface and no hydrogen of their own. A learned potential cooled each from a melt, at 10 K/ps from 1,900 to 700 K, at no pressure. r²SCAN relaxed the cells to zero pressure, though a cube keeps a shear stress of about 1 GPa, and aged them: it put a vacancy (neutral, and +2) or a proton at each O, or a hydride beside each metal atom, relaxed, undid that and relaxed again, and kept any form that was over 0.04 eV lower with no O–O or metal–metal bond. A wider search can still find lower ones. A sputtered or ALD film isn't made so, and its structure may differ.", "known_errors": "At three sites in r²SCAN with a whole hole, a 3×3×3 mesh in place of the four k-points changed the cross-section by 1% on average, and moved the edge and peaks by at most 0.1 eV, though a faint peak can come or go. No larger cell was tried, and no second code has repeated a spectrum.", "lab_check": "Six measured peaks of crystalline β-Ga₂O₃, In₂O₃ and Mg(OH)₂ were compared with our nearest ones. On the scale that we had fixed beforehand, from the highest peaks of ZnO and MgO, r²SCAN's with a whole hole were 1.0 eV off on average, or 30% of the peaks' spacing, which misses our bar of 15%. That matched different peaks of MgO, so after seeing the spectra we set the scale here on ZnO alone. On it the miss is 0.5 eV (15%) with a whole hole in either functional, which is no fresh test. Half a hole does as well on the oxides, but gives no separate first peak in the hydroxide. The heights weren't checked, and we found no measured spectrum of a film like these or of a defect.", "series": "O K edges: oxygen vacancies in amorphous In–Ga–Zn oxide (In:Ga:Zn = 1:4:1)", "cell": {"name": "cell 2, site 112", "atoms_with_no_defect": "In12 Ga48 Zn12 O102", "side_Å": 12.82, "film's_density_g/cm³": 5.53}, "charge": "+2", "metals_about_the_vacant_site_in_the_perfect_film": "InGa2", "atoms_within_4_Å_of_the_defect_or_described_below,_by_their_numbers_in_this_cell,_xyz_in_Å": "the vacant site: 0.00 0.00 0.00; Ga 53: 0.47 1.32 -1.52; Ga 12: -2.03 0.73 0.69; O 86: 1.46 1.82 0.03; Ga 22: 0.90 1.57 1.78; O 123: -1.41 2.04 -0.62; O 109: -1.80 -0.88 1.68; O 145: 1.12 -0.15 2.43; O 153: -2.53 -0.47 -0.83; O 164: 1.67 -0.03 -2.18; O 125: -0.92 1.76 1.90; O 142: -0.52 -2.45 -1.25; O 169: -0.90 0.54 -2.66; In 7: 1.61 -1.97 -1.41; Ga 47: -0.28 -1.36 2.58; Ga 33: -1.58 -1.29 -2.28; O 115: 2.00 -2.47 0.54; Ga 26: -2.64 1.43 -2.18; O 155: -0.07 -3.11 2.14; O 98: 0.94 3.05 -2.15; In 1: -3.42 -1.86 0.71", "O": "atom 86", "is": "the most changed O within 4 Å", "neighbours_(and_how_many_O_each_metal_has)": "Ga at 1.85 Å (4 O), Ga at 1.91 Å (5 O), Ga at 2.05 Å (5 O)", "from_the_defect_Å": 2.34, "in_the_perfect_film": "Ga at 1.83 Å (4 O), Ga at 1.87 Å (5 O), Ga at 1.97 Å (6 O)", "moved_from_there_Å": 0.23, "initial-state_shift_in_r²SCAN_eV": 0.64, "of_which_the_change_from_the_perfect_film_eV": 0.58, "absorption_in_the_perfect_film": {"cross-section_in_Mb_at_every_0.5_eV_from_528_eV": {"r²SCAN, whole hole": "0.00 0.00 0.00 0.00 0.00 0.00 0.00 0.02 0.06 0.15 0.29 0.60 1.06 1.26 1.09 0.88 0.79 0.71 0.66 0.70 0.70 0.64 0.63 0.70 0.80 0.81 0.71 0.58 0.49 0.42 0.36 0.32 0.36 0.40 0.35 0.33 0.35 0.39 0.42 0.44 0.45", "r²SCAN, half a hole": "0.00 0.00 0.00 0.00 0.00 0.00 0.01 0.04 0.09 0.15 0.25 0.47 0.82 1.07 1.05 0.99 0.91 0.83 0.81 0.83 0.82 0.78 0.77 0.81 0.90 0.99 0.92 0.83 0.70 0.54 0.43 0.44 0.47 0.44 0.40 0.41 0.44 0.47 0.48 0.47 0.49", "LAK, whole hole": "0.00 0.00 0.00 0.00 0.00 0.00 0.00 0.02 0.07 0.16 0.30 0.62 1.06 1.20 1.05 0.86 0.77 0.70 0.64 0.67 0.66 0.62 0.61 0.66 0.74 0.77 0.70 0.58 0.49 0.43 0.36 0.32 0.35 0.38 0.35 0.32 0.34 0.37 0.41 0.44 0.44"}, "peaks_in_eV_(and_Mb)": {"r²SCAN, whole hole": "534.4 (1.26), 537.7 (0.71), 540.3 (0.82), 544.4 (0.40)", "r²SCAN, half a hole": "534.6 (1.09), 540.5 (0.99), 544.0 (0.47)", "LAK, whole hole": "534.4 (1.20), 537.7 (0.68), 540.4 (0.77), 544.5 (0.38)"}, "edge_eV": {"r²SCAN, whole hole": 532.88, "r²SCAN, half a hole": 532.99, "LAK, whole hole": 532.87}, "mean_energy_eV": {"r²SCAN, whole hole": 539.08, "r²SCAN, half a hole": 539.45, "LAK, whole hole": 539.06}}, "absorption_with_the_defect": {"cross-section_in_Mb_at_every_0.5_eV_from_528_eV": {"r²SCAN, whole hole": "0.00 0.00 0.00 0.00 0.00 0.00 0.01 0.06 0.16 0.35 0.72 1.01 1.16 1.13 0.85 0.62 0.59 0.61 0.58 0.66 0.76 0.70 0.64 0.67 0.73 0.75 0.71 0.67 0.60 0.51 0.40 0.33 0.31 0.33 0.34 0.33 0.34 0.35 0.36 0.40 0.41", "r²SCAN, half a hole": "0.00 0.00 0.00 0.00 0.00 0.00 0.02 0.07 0.18 0.38 0.61 0.83 1.04 1.14 0.95 0.78 0.75 0.68 0.68 0.78 0.83 0.81 0.80 0.83 0.86 0.87 0.86 0.85 0.82 0.68 0.52 0.44 0.43 0.44 0.42 0.42 0.41 0.41 0.44 0.46 0.45", "LAK, whole hole": "0.00 0.00 0.00 0.00 0.00 0.00 0.02 0.09 0.18 0.37 0.72 0.97 1.13 1.11 0.84 0.60 0.56 0.59 0.57 0.63 0.72 0.68 0.63 0.65 0.69 0.71 0.67 0.63 0.58 0.51 0.41 0.34 0.31 0.32 0.34 0.33 0.34 0.34 0.34 0.38 0.40"}, "peaks_in_eV_(and_Mb)": {"r²SCAN, whole hole": "534.2 (1.18), 538.0 (0.76), 540.4 (0.75)", "r²SCAN, half a hole": "534.4 (1.15), 540.3 (0.87)", "LAK, whole hole": "534.2 (1.15), 538.1 (0.72), 540.4 (0.71)"}, "edge_eV": {"r²SCAN, whole hole": 532.3, "r²SCAN, half a hole": 532.2, "LAK, whole hole": 532.25}, "mean_energy_eV": {"r²SCAN, whole hole": 538.79, "r²SCAN, half a hole": 539.15, "LAK, whole hole": 538.76}}, "change_from_the_perfect_film_eV": {"edge": {"r²SCAN, whole hole": -0.58, "r²SCAN, half a hole": -0.79, "LAK, whole hole": -0.62}, "mean energy": {"r²SCAN, whole hole": -0.29, "r²SCAN, half a hole": -0.3, "LAK, whole hole": -0.3}}, "run_times": ["r²SCAN ground state, with core levels and field gradients, in VASP, 2 runs (173 to 174 atoms): 696 to 726 s each on 16 vCPUs (AMD EPYC, Intel Xeon).", "r²SCAN single point with a core hole, and its absorption at that density, in VASP, 2 runs (173 to 174 atoms): 2,015 to 2,414 s each on 16 vCPUs (AMD EPYC).", "r²SCAN single point with half a core hole, and its absorption at that density, in VASP, 2 runs (173 to 174 atoms): 2,337 to 3,527 s each on 16 vCPUs (AMD EPYC).", "LAK single point with a core hole, and its absorption at that density, in VASP, 2 runs (173 to 174 atoms): 2,363 to 2,598 s each on 16 vCPUs (Intel Xeon).", "LAK ground state, with core levels and field gradients, in VASP, 2 runs (173 to 174 atoms): 988 to 1,434 s each on 16 vCPUs (AMD EPYC)."]}